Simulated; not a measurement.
{"formula": "Mg3PdGa3Si2", "space_group": "P-62m", "property": "plasma frequency and Fermi velocity", "method": {"name": "r²SCAN", "program": "The DFT code and BoltzTraP2 26.3.1", "known_error": "In our tests on 28 metals, its plasma frequencies missed the measured ones by 13% in the median and were mostly too high, most of all in the magnets Fe and FeSn, at 1.7 and 2.6 times the measured."}, "notes": ["BoltzTraP2 interpolated the bands from 126 irreducible k-points. The sums over the Fermi surface are at 300 K, without spin–orbit coupling. The plasma frequency is Drude's, unscreened. All electrons are taken to have one mean free path λ, which isn't calculated. Correlations that make electrons heavier are left out."], "values": {"plasma_frequency_eV": 4.52, "rms_fermi_velocity_1e5_m_per_s": 8.87, "resistivity_times_mean_free_path_1e-16_ohm_m2": 22.4, "lowest_plasma_frequency_eV": 4.11, "highest_plasma_frequency_eV": 5.25, "resistivity_times_mean_free_path_along_best_axis_1e-16_ohm_m2": 18.1, "resistivity_times_mean_free_path_along_worst_axis_1e-16_ohm_m2": 25.5}, "structure": {"cell": {"a": 6.675, "c": 3.982}, "sites": [["Mg", "3f", 0.4056, 0, 0], ["Pd", "1a", 0, 0, 0], ["Ga", "3g", 0.7462, 0, 0.5], ["Si", "2d", "1/3", "2/3", 0.5]], "relaxed_in": "r²SCAN", "starting_structure": "a calculated one from the Alexandria database"}, "ground_state": {"method": "r²SCAN", "program": "dft", "energy_above_hull_meV_per_atom": 32, "magnetic_order": "none"}, "notes_on_the_results": {"notes": ["The plasma frequency is 4.11 eV in the ab plane and 5.25 along c, with a root mean square of 4.52. On their own k-mesh, these sums have 0.17 states per eV and atom at the Fermi level.", "The resistivity times λ is 25.5 × 10⁻¹⁶ Ω m² in the ab plane and 18.1 along c, with a harmonic mean of 22.4."]}, "run_times": {"this_property": ["r²SCAN single point with band energies, 2 runs (9 atoms, 360 k-points): 15 s (bands at 56 k-points) and 24 s (bands at 126 k-points) on 4 vCPUs (AMD EPYC).", "r²SCAN single point with band energies (9 atoms, 360 k-points, bands at 320 k-points): 18 s on 16 vCPUs (AMD EPYC).", "BoltzTraP2, band interpolation and Boltzmann transport, 2 runs (9 atoms, 6 bands): 17 s (56 irreducible k-points) and 17 s (126 irreducible k-points) on 4 vCPUs (AMD EPYC).", "Together these used 9.7 vCPU-minutes."]}}